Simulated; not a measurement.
{"formula": "CaNbF6", "space_group": "C2", "property": "orbital make-up of the electronic states", "method": {"name": "r²SCAN, with Löwdin's projections of the states", "program": "our DFT code", "known_error": "In our tests on 61 crystals, our DFT code and VASP agreed within 0.05 eV on a centre and 1 point on a share nine times in ten, but another choice of orbitals often changes a share by 10 to 60% of itself, and typically moves a centre by 0.1 eV, or by 0.3 for an early metal's d and 0.7 for a metal's p."}, "notes": ["Our DFT code projects the states on free atoms' orbitals, made orthogonal by Löwdin's method, and our own script averages over energy, so counts and shares are approximate.", "A shell's centre is the mean energy of the middle 80% of its filled states, over all its element's atoms, and its marks are the means around their 10% and 90% points. Its count includes its share of the bonds, so a formally empty shell has one too.", "What a shell has below the lowest energy that is counted, as in the 2s bands of N, O and F, is left out, so its count can be short.", "Energies are from the valence-band top, and states are counted down to −12 eV. A shell may have gaps between its marks, so its centre is a mean and needn't be a level. Weight in a distant band can pull a mark far out, and the centre too.", "The shares of the highest filled and the lowest empty state are means over any states that are degenerate with them. Those within 0.3 eV can differ, since a flatter band nearby can outweigh that state.", "The rest of the states lies in shells that aren't named, such as most elements' outer s, or in no orbital, as between the atoms. Most metals' empty p shells aren't projected on, so their neighbours' counts and shares take in part of that weight.", "The empty d shell of Ca is projected on for the shares, and not for the counts.", "The d shell of Ca is wide enough to take in part of the neighbours' states, so its weight in the filled states can be too high.", "The remaining notes are on the crystal's structure and ground state.", "r²SCAN can choose the wrong magnetic order, or give one to a crystal that really has none."], "caution": "The crystal's structure or ground state is in some doubt; see the notes after the results.", "values": {"filled_shells": {"Nb 4d": {"electrons_per_atom": 2.5, "centre_eV": -5.76, "lower_mark_eV": -8.4, "upper_mark_eV": -0.1}, "F 2p": {"electrons_per_atom": 5.6, "centre_eV": -6.61, "lower_mark_eV": -8.1, "upper_mark_eV": -5.7}}, "shares_within_0.3_eV_of_the_valence_band_top_percent": {"Nb 4d": 75, "F 2p": 19, "Ca 3d": 1, "the rest": 5}, "shares_within_0.3_eV_of_the_conduction_band_bottom_percent": {"Nb 4d": 77, "F 2p": 17, "Ca 3d": 1, "the rest": 4}, "shares_of_the_highest_filled_state_percent": {"Nb 4d": 74, "F 2p": 20, "Ca 3d": 1, "the rest": 5}, "shares_of_the_lowest_empty_state_percent": {"Nb 4d": 76, "F 2p": 16, "Ca 3d": 3, "the rest": 5}, "other_spins_edge_below_the_valence_band_top_eV": 5.5, "other_spins_edge_above_the_conduction_band_bottom_eV": 0.45, "top_and_bottom_have_opposite_spins": false}, "structure": {"cell": {"a": 5.066, "b": 9.508, "c": 5.163, "beta": 90.76}, "sites": [["Ca", "2a", 0, 0, 0], ["Nb", "2b", 0, 0.3267, 0.5], ["F", "4c", 0.1264, 0.175, 0.7331], ["F", "4c", 0.1495, 0.477, 0.7285], ["F", "4c", 0.195, 0.8426, 0.734]], "relaxed_in": "r²SCAN", "starting_structure": "a calculated one from the Alexandria database"}, "ground_state": {"method": "r²SCAN", "program": "our DFT code", "energy_above_hull_meV_per_atom": 35, "magnetic_order": "ferromagnetic", "kind_of_order_is_decided_in_this_method": false}, "notes_on_the_results": {"notes": ["The remaining notes are on the crystal's structure and ground state.", "The crystal's relaxation began in space group P312 with 8 atoms in the primitive cell, and didn't keep that symmetry.", "Another structure of this formula, one built by analogy with a form of CaVF₆, in space group R-3, lies 6 meV per atom below the crystal.", "The magnetic order is undecided, since the lowest states are too close to rank with confidence.", "The gap depends on the order: in r²SCAN and on the same k-points, another state, with opposed spins and no net moment, has a gap that is 0.08 eV wider.", "Without a U, the gap in r²SCAN of a compound with moments on an open d shell can be several times too narrow."]}, "run_times": {"this_property": ["Our DFT code, r²SCAN single point with density of states, 2 runs (32 atoms, 100 k-points, 384-point k-mesh for the density of states, spin-polarised): 4.8 to 6.8 min each on 16 vCPUs (Intel Xeon).", "Of these, the runs added for the analysis of the shells (methods run: r²SCAN) used 1.8 vCPU-hours.", "Of these, the runs added for the analysis of the band edges (methods run: r²SCAN) used 77 vCPU-minutes.", "A calculation may also rest on runs that weren't added for it."]}}